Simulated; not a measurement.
{"formula": "TlNiInCl6", "space_group": "P312", "property": "relaxed structure and formation energy", "method": {"name": "r²SCAN+U+rVV10 (U = 2.4 eV on Ni)", "program": "our DFT code", "known_error": "On oxides and halides with a U in our tests, it missed measured formation enthalpies by 0.03 eV per atom and volumes by 2% on average. Its competing phases and elements may have used any of our builds. Put on one zero, their energies agreed within 0.13 meV per atom in nine of ten, but about one magnetic run in fifty ended in another state."}, "notes": ["A learned potential took the relaxation's first steps, and DFT finished it. No distortion of lower symmetry was looked for, except any that an order of spins or orbitals brings, so the crystal may be unstable against one.", "The values with spin–orbit coupling rest on a further run, with no atom moved and the spins started along c. All the others leave it out. In our tests on six compounds, our DFT code and VASP differed by 0.01 eV per atom on average in the coupling's effect on the formation energy.", "The hull is built from a list of measured and predicted phases of these elements, in the same method. Most of those were relaxed by a learned potential and then loosely by DFT, which in a few left the potential's cell as it was.", "The energies of the metals with a U, and of O₂, F₂ and Cl₂, each have a shift that is fitted to measured formation enthalpies.", "The formation energy is relative to hcp Tl, Ni's fitted energy, fcc In and Cl₂'s fitted energy.", "Our list of phases has no other structure of this formula, so none was compared.", "Its gap is called direct or indirect in the zone of the magnetic cell, which is twice as large as the crystal's primitive cell and folds its bands.", "In our tests on five chlorides and bromides, the gap in r²SCAN with a U was up to 1.5 eV too narrow.", "r²SCAN+U+rVV10 can choose the wrong magnetic order, or give one to a crystal that really has none."], "values": {"formation_energy_eV_per_atom": -1.204, "energy_above_hull_meV_per_atom": 28, "band_gap_eV": 2.96, "gap_is_direct": false, "least_direct_gap_eV": 3.02, "density_g_per_cm3": 3.96, "volume_Å3_per_atom": 27.54, "magnetic_order": "antiferromagnetic", "kind_of_order_is_decided_in_this_method": true, "net_moment_μB_per_formula_unit": 0.0, "formation_energy_with_spin_orbit_eV_per_atom": -1.182, "band_gap_with_spin_orbit_eV": 2.93, "dimensions_of_bonding": 3, "is_polar": false, "nearest_neighbours_Å": {"Ni–Cl": 2.42, "In–Cl": 2.52, "Tl–Cl": 3.15}, "neighbours": {"Tl": "6 Cl at 3.15 Å [TlCl₆ octahedron, angles 80 to 102°]", "Ni": "6 Cl at 2.42 Å [NiCl₆ octahedron, angles 86 to 96°]", "In": "6 Cl at 2.52 Å [InCl₆ octahedron, angles 81 to 96°]", "Cl": "1 Ni at 2.42 Å, 1 In at 2.52 Å (Ni–Cl–In 96°) and 1 Tl at 3.15 Å"}, "shortest_distances_of_other_pairs_Å": {"Ni–In": 3.68}, "lowest_mixture_of_other_formulas": [{"formula": "Tl3InCl6", "space_group": "P4_2/m", "share_of_atoms": 0.37, "formation_energy_eV_per_atom": -1.291, "structure_is_by_analogy": true}, {"formula": "NiCl2", "space_group": "R-3m", "share_of_atoms": 0.333, "formation_energy_eV_per_atom": -1.039, "structure_is_from": "the Materials Project"}, {"formula": "InCl3", "space_group": "C2/m", "share_of_atoms": 0.296, "formation_energy_eV_per_atom": -1.377, "structure_is_by_analogy": true}], "energy_above_that_mixture_meV_per_atom": 28}, "structure": {"cell": {"a": 6.38, "c": 7.031}, "sites": [["Tl", "1a", 0, 0, 0], ["Ni", "1d", "1/3", "2/3", 0.5], ["In", "1f", "2/3", "1/3", 0.5], ["Cl", "6l", 0.013, 0.3733, 0.7004]], "relaxed_in": "r²SCAN+U+rVV10 (U = 2.4 eV on Ni)", "before_relaxation": {"source": "a calculated one from the Alexandria database", "space_group": "P312", "cell": {"a": 6.483, "c": 7.159}, "sites": [["Tl", "1a", 0, 0, 0], ["Ni", "1d", "1/3", "2/3", 0.5], ["In", "1f", "2/3", "1/3", 0.5], ["Cl", "6l", 0.0165, 0.3788, 0.6966]]}}, "notes_on_the_results": {"notes": ["The lowest orders that were compared lie within 1 meV per magnetic atom of each other, so in this method the crystal would order only below about 10 K, if at all, unless other pairs of spins couple more strongly.", "Through its 6 Cl, Tl shares corners with 6 Ni and 6 In. Through its 6 Cl, Ni shares edges with 3 In, and corners with 6 Tl. Through its 6 Cl, In shares edges with 3 Ni, and corners with 6 Tl.", "Occupations of the d shells' natural orbitals, out of 1 for each spin, with U = 2.4 eV on Ni: Ni, majority 1.00 × 5 and minority 1.00 × 3, 0.17 × 2."]}, "run_times": {"relaxation_and_ground_state": ["The learned potential PET-OMat, first guess at the structure, which DFT may not use (9 atoms): 7 s on 4 vCPUs (AMD EPYC).", "Our DFT code, r²SCAN+U+rVV10 single point, 7 runs: from 8 s (9 atoms, 3×3×3 k-mesh, light settings) to 21 s (18 atoms, 18 k-points, spin-polarised, light settings) on 4 vCPUs (Intel Xeon), summing to 97 s.", "Our DFT code, r²SCAN+U+rVV10 single point, 2 runs (18 atoms, spin-polarised, light settings): 12 s (32 k-points) and 16 s (24 k-points) on 16 vCPUs (Intel Xeon).", "Our DFT code, r²SCAN+U+rVV10 relaxation, 3 runs (spin-polarised): from 18 s (9 atoms, 192 k-points, 2 steps) to 58 s (18 atoms, 96 k-points, 2 steps) on 16 vCPUs (Intel Xeon), summing to 1.8 min.", "Our DFT code, r²SCAN+U+rVV10 single point with band energies, 4 runs (18 atoms, spin-polarised): from 24 s (18 k-points, bands at 15 k-points) to 74 s (96 k-points, bands at 37 k-points) on 16 vCPUs, summing to 3.3 min.", "Our DFT code, r²SCAN+U+rVV10+SOC single point with band energies (18 atoms, 18 k-points, bands at 15 k-points): 52 s on 16 vCPUs (Intel Xeon).", "Together these used 1.8 vCPU-hours."]}}